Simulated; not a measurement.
{"material": "amorphous SiO₂/largely crystalline HfO₂ with an oxide layer of 50% Bi and 50% Ge", "family": "dipole layers between amorphous silica and largely crystalline hafnia", "design": {"dopant": "Ge", "codopant": "Bi", "share": 50}, "added_cations_1e14_per_cm2": {"Bi": 3.63, "Ge": 3.63}, "method": "Learned potentials made this structure. NEP89 quenched the two films, and PET-MAD relaxed them, and then, with every mass set to 25 u, melted the middle of the stack at 5000 K, held it at 3200 K for 4.5 ps, cooled it to 1400 K in 9 ps and then to 100 K, and relaxed it. r²SCAN at 500 eV (PAW, Γ point, dipole correction) then relaxed it for up to 12 steps, towards 0.12 eV/Å. Atoms tagged 0 stayed where the potentials put them, and those tagged 2 moved as one body. The undoped stacks' and crystalline oxides' values were calculated beforehand in the DFT code, with the same PAW files. A threshold shift is the vacuum step of a blank, which is the same stack with a layer of HfO₂, less this stack's.", "check_against_measurements": "This method missed its check: for six elements, differences between mean shifts were 0.32 V off, where 0.25 was allowed and predicting no change gives 0.44. That supports a large change's direction, and not its size. The other quantities are unchecked. No measured shift was compared for Bi. No measured shift was compared for Ge.", "limits": "There is no silicon channel, gate metal or fixed charge, and the layer was put at the interface by hand. The potentials have no explicit long-range electrostatics. PET-MAD's energies favour large dipoles more than r²SCAN's do, so it probably exaggerates differences between layers. The slab's free faces can set its gap. The melt's height is fixed by an assumed volume for each oxide, which the added thickness mostly repeats.", "note": "This is one small glass. Its step scatters from glass to glass by 0.6 to 1.2 V, depending on the layer, so only the mean of many is a prediction. A state's shares are as the DFT code divides it among the atoms, and another division would give other shares.", "zero_of_the_shifts": "The blank only adds HfO₂ to HfO₂, which should shift nothing, yet its vacuum step lies 0.26 ± 0.05 V from that of the stack with no layer, for an unknown cause. So the zero of these shifts is unsure by about that much, and those from the blank were mostly more negative than the measured ones.", "threshold_shift_of_all_cells_V": {"mean": -0.493, "standard_error": 0.067, "cells": 128, "mean_from_the_stack_with_no_layer": -0.228}, "r2SCAN": {"vacuum_step_hafnia_less_silica_eV": -1.152, "slab_gap_eV": 3.471, "highest_filled_state_shares": {"O": 0.86, "Si": 0.0, "Hf": 0.03, "Ge": 0.0, "Bi": 0.1}, "lowest_empty_state_shares": {"O": 0.44, "Si": 0.0, "Hf": 0.14, "Ge": 0.02, "Bi": 0.4}, "threshold_shift_V": -0.199, "largest_force_left_eV_per_angstrom": 0.077, "dopants": {"Bi": {"effective_coordination_number": 3.89, "oxygen_bond_angstrom": 2.219, "share_of_its_oxygens_on_Si": 0.31, "share_of_its_oxygens_on_Hf": 0.69}, "Ge": {"effective_coordination_number": 4.38, "oxygen_bond_angstrom": 1.79, "share_of_its_oxygens_on_Si": 0.0, "share_of_its_oxygens_on_Hf": 0.87}}, "Si_O_Si_bridges": 45, "oxygens_on_one_Si": 6, "O_O_bonds": 0}, "structure_from_the_learned_potentials": {"cell_angstrom": [10.5, 10.5, 29.0], "elements": "O O O O Si O O Si O Si O Si O O O O O Si Si O O Si Si Si O Si O O O Si O O O Si Si O O O Si O Si O O Si O Si O O Si O O O O O Si O O O O O O Si O Si Si O O O Si O O Si O O Hf O O O O O Hf O Hf Hf O O O Hf Hf O Hf Hf O O Hf Hf O O O O O O O O O Hf O O Hf Hf O O O O O O O Hf O O O Hf Hf Hf O Hf Hf O O O Hf O O O Hf O O O Hf O Hf O Hf O O O O O Ge O Bi O O O O O O O Bi Ge Bi Ge O Bi O Ge", "tags": "1110101011001110101010100111111101010000011100000000000110011100111100011122121222121121222221111111221212212122121121211121112222122112211121221111111111111111111111", "positions_angstrom": [[0.906, 4.168, 10.482], [7.667, 8.375, 9.477], [9.76, 2.578, 11.875], [5.884, 2.443, 5.408], [0.672, 2.678, 11.076], [0.564, 1.267, 5.323], [7.174, 1.644, 11.888], [8.22, 1.629, 8.208], [8.645, 6.026, 9.397], [4.412, 5.936, 11.457], [4.979, 0.571, 7.174], [3.121, 4.092, 7.591], [6.246, 9.57, 11.476], [0.664, 9.064, 9.978], [2.785, 5.739, 11.3], [8.508, 2.124, 5.169], [8.693, 8.946, 11.87], [9.2, 8.319, 5.786], [1.456, 8.075, 8.937], [8.0, 7.351, 5.18], [5.725, 0.938, 9.747], [5.835, 0.018, 8.427], [7.401, 8.446, 11.088], [1.862, 1.843, 8.686], [3.276, 1.653, 5.54], [4.394, 7.781, 8.974], [8.46, 2.081, 9.702], [3.095, 4.91, 8.979], [9.628, 5.887, 11.923], [1.897, 5.339, 10.007], [7.792, 4.185, 11.177], [1.062, 6.53, 9.308], [7.012, 6.582, 7.457], [8.342, 5.715, 10.981], [3.934, 6.487, 6.078], [2.968, 8.305, 9.46], [9.583, 1.3, 7.405], [5.411, 6.386, 5.384], [4.66, 1.943, 6.358], [0.157, 7.94, 5.136], [6.974, 6.236, 5.855], [0.384, 10.174, 12.584], [3.152, 1.771, 9.692], [8.263, 2.634, 11.19], [1.915, 0.639, 7.594], [9.534, 1.0, 5.802], [1.792, 3.168, 7.723], [2.84, 7.321, 5.219], [8.152, 7.243, 8.417], [7.395, 0.229, 8.02], [2.162, 9.77, 5.333], [4.149, 7.168, 7.52], [7.429, 4.682, 5.537], [3.195, 5.057, 6.303], [1.643, 8.293, 5.716], [4.574, 1.247, 11.98], [4.935, 6.787, 10.155], [9.048, 9.944, 5.534], [7.467, 2.858, 7.45], [5.775, 2.792, 14.594], [5.121, 4.529, 11.828], [5.967, 0.687, 11.327], [4.41, 3.12, 7.447], [1.981, 0.748, 5.949], [3.117, 1.248, 11.254], [0.63, 1.739, 9.739], [5.358, 9.033, 8.731], [1.974, 2.21, 11.969], [7.337, 3.072, 5.842], [9.196, 7.953, 7.389], [1.437, 8.235, 7.313], [1.28, 9.38, 11.501], [6.54, 9.694, 18.556], [0.405, 8.726, 20.204], [2.232, 0.582, 23.436], [0.48, 6.98, 23.86], [8.062, 5.84, 17.326], [2.236, 9.828, 21.851], [9.609, 3.69, 17.918], [5.733, 9.836, 21.848], [9.231, 0.583, 23.434], [5.732, 7.309, 22.049], [9.07, 9.639, 19.728], [5.732, 0.586, 23.432], [7.622, 8.303, 20.276], [1.179, 0.783, 19.276], [5.732, 2.059, 22.042], [8.811, 1.834, 17.665], [7.483, 8.422, 22.332], [7.483, 4.54, 23.805], [5.732, 5.835, 23.437], [0.484, 3.168, 22.334], [3.984, 4.539, 23.808], [2.13, 0.106, 15.897], [9.33, 7.573, 16.723], [1.972, 1.457, 17.568], [6.09, 6.167, 19.057], [3.858, 3.565, 20.228], [9.306, 9.185, 17.861], [2.153, 5.681, 16.65], [0.482, 4.538, 23.805], [9.233, 7.304, 22.039], [0.529, 3.818, 20.199], [7.485, 6.982, 23.859], [5.569, 2.398, 18.381], [7.483, 3.172, 22.331], [2.232, 7.301, 22.046], [2.07, 8.258, 17.942], [3.981, 8.42, 22.336], [9.331, 4.758, 19.461], [7.483, 9.79, 23.807], [0.481, 9.788, 23.802], [9.79, 6.258, 15.258], [2.232, 2.051, 22.044], [3.921, 8.561, 20.222], [2.471, 5.931, 19.474], [3.98, 6.981, 23.864], [5.666, 4.065, 19.367], [9.234, 2.054, 22.044], [3.312, 0.02, 18.209], [10.378, 6.426, 18.315], [5.697, 1.96, 16.416], [3.982, 3.172, 22.333], [5.312, 4.502, 13.843], [6.604, 5.497, 15.061], [2.154, 9.61, 19.699], [2.232, 5.832, 23.437], [5.732, 4.587, 21.85], [3.982, 1.731, 23.86], [3.984, 9.79, 23.809], [3.483, 9.211, 16.586], [7.481, 1.733, 23.857], [9.23, 9.832, 21.849], [2.66, 10.208, 11.324], [5.721, 8.13, 19.518], [9.233, 4.581, 21.848], [0.482, 1.729, 23.863], [2.239, 3.507, 18.158], [6.116, 6.327, 16.931], [4.954, 7.896, 17.491], [9.232, 5.834, 23.431], [0.07, 1.491, 16.775], [0.483, 8.418, 22.331], [2.235, 4.58, 21.852], [3.563, 2.474, 16.377], [7.596, 3.844, 19.968], [8.655, 1.022, 19.402], [1.456, 7.92, 12.253], [2.241, 4.239, 19.878], [7.314, 8.105, 16.24], [2.48, 6.579, 13.906], [3.236, 8.059, 15.063], [5.213, 10.338, 16.134], [7.389, 3.079, 16.797], [7.568, 0.646, 16.411], [3.658, 4.735, 14.912], [4.81, 4.778, 17.419], [10.255, 8.81, 15.366], [8.605, 4.505, 15.589], [6.728, 9.663, 16.842], [9.838, 7.662, 13.101], [3.27, 4.23, 16.674], [4.432, 6.6, 12.978], [0.288, 0.22, 14.759], [7.212, 6.837, 11.51], [1.634, 6.567, 18.086]]}, "structure_after_r2SCAN": {"cell_angstrom": [10.5, 10.5, 29.0], "elements": "O O O O Si O O Si O Si O Si O O O O O Si Si O O Si Si Si O Si O O O Si O O O Si Si O O O Si O Si O O Si O Si O O Si O O O O O Si O O O O O O Si O Si Si O O O Si O O Si O O Hf O O O O O Hf O Hf Hf O O O Hf Hf O Hf Hf O O Hf Hf O O O O O O O O O Hf O O Hf Hf O O O O O O O Hf O O O Hf Hf Hf O Hf Hf O O O Hf O O O Hf O O O Hf O Hf O Hf O O O O O Ge O Bi O O O O O O O Bi Ge Bi Ge O Bi O Ge", "tags": "1110101011001110101010100111111101010000011100000000000110011100111100011122121222121121222221111111221212212122121121211121112222122112211121221111111111111111111111", "positions_angstrom": [[0.923, 4.228, 10.517], [7.56, 8.372, 9.409], [9.794, 2.63, 11.875], [5.884, 2.443, 5.408], [0.701, 2.725, 11.073], [0.564, 1.267, 5.323], [7.204, 1.722, 11.866], [8.22, 1.629, 8.208], [8.7, 6.104, 9.463], [4.423, 6.098, 11.383], [4.979, 0.571, 7.174], [3.121, 4.092, 7.591], [6.286, 9.641, 11.488], [0.681, 9.186, 9.874], [2.806, 5.866, 11.284], [8.508, 2.124, 5.169], [8.8, 9.091, 11.563], [9.2, 8.319, 5.786], [1.457, 8.107, 8.927], [8.0, 7.351, 5.18], [5.739, 0.965, 9.736], [5.835, 0.018, 8.427], [7.421, 8.532, 11.02], [1.862, 1.843, 8.686], [3.276, 1.653, 5.54], [4.384, 7.809, 8.945], [8.465, 2.172, 9.686], [3.073, 4.928, 8.973], [9.657, 6.106, 12.077], [1.909, 5.401, 10.019], [7.902, 4.298, 11.267], [1.041, 6.578, 9.331], [7.012, 6.582, 7.457], [8.437, 5.843, 11.066], [3.934, 6.487, 6.078], [2.964, 8.299, 9.476], [9.583, 1.3, 7.405], [5.411, 6.386, 5.384], [4.66, 1.943, 6.358], [0.157, 7.94, 5.136], [6.974, 6.236, 5.855], [0.366, 10.434, 12.406], [3.168, 1.824, 9.674], [8.298, 2.718, 11.185], [1.915, 0.639, 7.594], [9.534, 1.0, 5.802], [1.792, 3.168, 7.723], [2.84, 7.321, 5.219], [8.152, 7.243, 8.417], [7.395, 0.229, 8.02], [2.162, 9.77, 5.333], [4.149, 7.168, 7.52], [7.429, 4.682, 5.537], [3.195, 5.057, 6.303], [1.643, 8.293, 5.716], [4.608, 1.311, 11.971], [5.003, 6.812, 10.047], [9.048, 9.944, 5.534], [7.467, 2.858, 7.45], [6.291, 3.546, 14.474], [5.203, 4.76, 11.81], [6.001, 0.755, 11.316], [4.41, 3.12, 7.447], [1.981, 0.748, 5.949], [3.163, 1.313, 11.233], [0.646, 1.77, 9.752], [5.312, 9.07, 8.719], [2.018, 2.27, 11.966], [7.337, 3.072, 5.842], [9.196, 7.953, 7.389], [1.437, 8.235, 7.313], [1.248, 9.546, 11.394], [7.03, 10.493, 18.283], [1.005, 9.527, 20.004], [2.81, 1.438, 23.222], [1.057, 7.837, 23.646], [8.595, 6.577, 17.154], [2.813, 10.685, 21.638], [10.157, 4.427, 17.678], [6.311, 10.692, 21.634], [9.809, 1.44, 23.22], [6.31, 8.165, 21.835], [9.695, 10.461, 19.527], [6.31, 1.442, 23.218], [8.196, 9.184, 20.049], [1.692, 1.538, 18.991], [6.31, 2.915, 21.828], [9.374, 2.551, 17.396], [8.061, 9.279, 22.118], [8.061, 5.397, 23.591], [6.31, 6.692, 23.223], [1.062, 4.025, 22.12], [4.561, 5.396, 23.594], [2.625, 0.786, 15.614], [9.868, 8.309, 16.59], [2.486, 2.172, 17.269], [6.657, 6.982, 18.86], [4.424, 4.363, 20.023], [9.923, 9.942, 17.669], [2.696, 6.412, 16.512], [1.06, 5.395, 23.591], [9.811, 8.16, 21.825], [1.098, 4.613, 19.988], [8.063, 7.839, 23.645], [6.127, 3.188, 18.2], [8.061, 4.029, 22.117], [2.81, 8.158, 21.832], [2.602, 9.022, 17.73], [4.559, 9.277, 22.122], [9.895, 5.508, 19.224], [8.06, 10.647, 23.593], [1.059, 10.644, 23.588], [10.557, 6.879, 15.304], [2.81, 2.908, 21.83], [4.499, 9.391, 20.003], [3.051, 6.707, 19.267], [4.558, 7.838, 23.65], [6.238, 4.856, 19.182], [9.811, 2.911, 21.83], [3.839, 0.767, 17.916], [10.922, 7.186, 18.215], [6.228, 2.673, 16.26], [4.56, 4.028, 22.12], [5.777, 5.21, 13.686], [7.106, 6.272, 14.879], [2.735, 10.412, 19.468], [2.81, 6.688, 23.223], [6.31, 5.443, 21.636], [4.559, 2.588, 23.646], [4.561, 10.646, 23.595], [3.993, 9.924, 16.308], [8.059, 2.589, 23.643], [9.808, 10.688, 21.635], [2.694, 10.275, 11.28], [6.293, 8.947, 19.301], [9.811, 5.438, 21.634], [1.06, 2.586, 23.649], [2.779, 4.234, 17.976], [6.649, 7.091, 16.74], [5.493, 8.67, 17.25], [9.81, 6.691, 23.217], [0.592, 2.237, 16.432], [1.061, 9.274, 22.117], [2.812, 5.437, 21.639], [4.117, 3.175, 16.228], [8.162, 4.64, 19.779], [9.236, 1.821, 19.159], [1.341, 8.12, 12.225], [2.808, 5.021, 19.682], [7.876, 8.836, 16.038], [2.742, 7.078, 13.986], [3.656, 8.674, 14.864], [5.726, 11.055, 15.838], [7.94, 3.802, 16.593], [8.103, 1.365, 16.175], [4.158, 5.404, 14.827], [5.352, 5.546, 17.278], [10.716, 9.46, 15.138], [9.143, 5.238, 15.431], [7.224, 10.393, 16.574], [9.827, 8.065, 13.084], [3.82, 4.938, 16.571], [4.567, 6.988, 12.758], [0.752, 0.831, 14.47], [7.264, 6.949, 11.568], [2.17, 7.338, 17.914]]}, "run_times": ["melt and quench of 2 cells with the learned potential PET-MAD, 64 runs (166 atoms): 2,166 to 7,622 s each on 4 vCPUs (AMD EPYC, Intel Xeon).", "r²SCAN relaxation, 128 runs (166 atoms): 136 to 1,329 s each on 16 vCPUs (AMD EPYC, Intel Xeon).", "HSE06 single point, 4 runs (166 atoms): 404 to 640 s each on 16 vCPUs (AMD EPYC, Intel Xeon)."]}